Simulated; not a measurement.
{"title": "CCl₄ breaking its C–Cl bond, on bare C54-TiSi₂(001)", "sort": "an etchant's dissociation", "process": "chemical etching, by neutral molecules or atoms in a vacuum, with no ions, light or solvent", "equation": "the surface + CCl₄(g) → CCl (on 2 Si and 1 Ti) + Cl (on 1 Si and 1 Ti) + 2 Cl (each on 1 Ti)", "notation": "A star marks an atom that is bound to the rest of the solid, a dot a dangling bond, and (g) one molecule or atom in the gas.", "surface": "bare C54-TiSi₂(001).", "molecules": ["CCl₄, carbon tetrachloride"], "series": [{"series": "A molecule breaks one of its bonds on a bare surface (the surface: bare C54-TiSi₂(001))", "what_changes": "the etchant", "here": "CCl₄"}, {"series": "A molecule breaks one of its bonds on a bare surface (the etchant: CCl₄)", "what_changes": "the surface and its site", "here": "bare C54-TiSi₂(001)"}], "method": {"slab": "The slab was cut from the bulk crystal, with 4 atomic layers. The lowest 2 are held at the bulk's places. For this record DFT relaxed all but the 48 held atoms of the slab's 96 (Ti₃₂Si₆₄), in a periodic cell of 12.55 by 12.62 Å at 98° (1.57 nm²) that is 25 Å high.", "dft": "Plane-wave PAW DFT, with a cutoff of 510 eV (around which the plane waves fade out), a 3×3 mesh of k-points centred on Γ, Gaussian smearing of 0.2 eV and a dipole correction. Each gas is one molecule in a box, at the same cutoff. Structures were converged on r²SCAN+rVV10's own forces, to 0.03 eV/Å unless a doubt says otherwise, by our optimiser, in which a learned potential only chooses the next point. Each energy is then a single point with a search for lower electronic states, magnetic ones included. The values in rev-vdW-DF2 and RPBE are such single points on r²SCAN+rVV10's structures, and not those methods' own minima or saddles. RPBE has no dispersion term, so can put a state that dispersion binds, as it does a large adsorbed molecule, far too high.", "search": "Paths were searched with the potential PET-MAD (PET-MAD-S 1.6, learned from r²SCAN without spin), with D3(BJ) added. From 16 choices of reacting atoms it relaxed 80 poses with the bonds half made, tried to climb from 16 of them to saddles, and drove the bonds from 10 other starts, and found 10 paths, repeats included. The choices were of these sorts: with only Cl drawn to Si; with only Cl drawn to Ti; with Cl drawn to Si and C to Si; with Cl drawn to Ti and C to Si; with Cl drawn to Si and C to Ti. One of the lowest paths was then tried in DFT. A lower path, or another reaction altogether, may exist. Any barrier between the gas and the path's start wasn't searched for in DFT. Beside those counts, a second search from 40 new starts, with another learned potential, offered DFT no further path. The lowest product was sought from poses of the whole gas, and then by 595 relaxations in another learned potential, with the fragments set down at random sites or as in like cases' products. DFT relaxed 5 of the forms that those searches gave. The times that are listed leave out those searches' runs on the potentials.", "zero_point_terms": "They are harmonic, from the vibrations of 9 atoms at and around the reacting bonds, with all the others held."}, "known_errors": ["This sort of step hasn't been checked against measurements. Where 17 saddles from the same search were set against experiments, mostly for small molecules on silicon and metals, r²SCAN+rVV10's energy from the gas was off by 0.38 eV on average (70% of their mean size), and too low in 16. In a related check of 14 measured bonds of H, O, Cl and I atoms to metals, r²SCAN+rVV10 overbound by a mean 12% (28% in the four with a halogen), where RPBE erred by 5%.", "In a random 44 steps with a whole barrier, a harder search from another seed moved that by a mean 0.04 eV (3%), and lowered no highest saddle by over 0.05 eV, but in two it found only a barrier 0.3 or 0.5 eV (5 or 48%) higher. Of eight with a partial or stray path, it lowered one by 1.05 eV (75% of those barriers' mean). Of 11 with no barrier, it gave a saddle in one. ", "Energies are electronic ones, extrapolated to no smearing, with no zero-point, thermal or entropy terms and no spin–orbit coupling. They hold for this slab and coverage, and the slab's size wasn't varied for this case."], "doubts": ["Some of these results are doubtful; see the notes after them."], "reacting_bonds": {"mechanism_searched": "One C–Cl bond parts. The halves were drawn towards open atoms of the surface, but are free to end anywhere, or to part further.", "site_and_mechanism": "with only Cl drawn to Ti", "bonds_to_break": ["Cl98–C97"], "pairs_that_the_search_drew_together": ["Ti73–Cl98"]}, "outcome": "No barrier was found along this path. DFT followed it downhill to the reacted state. It starts 0.01 eV below the reactants apart, with the gas's nearest atom 3.9 Å from one of the surface's. The lowest product found with no other bond of the gas parted is CCl₃ (on 1 Si and 2 Ti) + Cl (on 1 Ti).", "values": [{"quantity": "barrier from the path's start to its end", "definition": "No saddle was found, in r²SCAN+rVV10. The other methods didn't test that.", "eV": {"r²SCAN+rVV10": 0.0}}, {"quantity": "reaction energy", "definition": "The energy of the path's end less that of the reactants apart. It's negative where the step releases energy. The product is the minimum in which this path ends, and may not be the lowest.", "eV": {"r²SCAN+rVV10": -8.27, "rev-vdW-DF2": -7.8, "RPBE": -6.44}, "agreement": "The slab's 2 methods with dispersion agree on the sign, and span 0.47 eV, or 6% of r²SCAN+rVV10's value. RPBE, without dispersion, has the same sign as r²SCAN+rVV10.", "zero_point_term_to_add_eV": {"r²SCAN+rVV10": 0.0}}, {"quantity": "reaction energy to the lowest product found, with no further reaction", "definition": "The energy of the same bond's splitting, to the lowest product of a separate search over sites and conformers, which a learned potential proposed and DFT relaxed. No path to that product was calculated. This case's series take this value. In it C97 is bonded to Cl101, Cl100, Cl99 and Si87; Cl98 is bonded to Ti75. The path's own product is lower, but has reacted further.", "eV": {"r²SCAN+rVV10": -4.65, "rev-vdW-DF2": -4.43, "RPBE": -3.14}, "agreement": "The slab's 2 methods with dispersion agree on the sign, and span 0.22 eV, or 5% of r²SCAN+rVV10's value. RPBE, without dispersion, has the same sign as r²SCAN+rVV10."}], "states": {"about": "All of these are r²SCAN+rVV10's, unless a key names another method. An atom's number is its place in the cell, and a bonded neighbour is any atom within about 1.3 times the sum of the covalent radii, which at a saddle can be a mere contact. Energies count from the surface before the step, with any arriving gas far away. Bader's charges are left out where their basins were doubtful, and on a slab with covalent bonds between like atoms, where their signs can mislead. Löwdin's are on another scale, and are too positive by the electrons that their orbitals miss, as their mean shows. Where a molecule has no bound empty level, its LUMO is a state of its box. A d band's centre is taken from 10 eV below the Fermi level to 5 eV above. The dipole is the whole cell's, and is positive where its positive end is on top.", "in_order": [{"state": "the surface before the step", "is": "a minimum", "bonded_neighbours_Å": {"Ti73": "8 Si at 2.51 to 2.86"}, "loewdin_charges_e": {"Ti73": 0.61, "mean of all atoms": 0.08}, "work_function_eV": 3.84, "d_band_centres_from_the_fermi_level_eV": {"Ti73": 0.67}, "dipole_e_Å": 0.05}, {"state": "the arriving gas", "is": "a molecule of CCl₄", "lengths_Å": {"Cl98–C97": 1.77}, "bonded_neighbours_Å": {"C97": "Cl99 1.77, Cl100 1.77, Cl98 1.77, Cl101 1.77", "Cl98": "C97 1.77"}, "loewdin_charges_e": {"C97": 0.1, "Cl98": 0.04, "mean of all atoms": 0.05}, "homo_lumo_gap_eV": {"r²SCAN+rVV10": 5.31}}, {"state": "the path's start", "is": "no minimum, but the point from which DFT's free relaxation began, as the potential's search placed it", "energy_eV": -0.01, "lengths_Å": {"Cl98–C97": 1.79, "Ti73–Cl98": 3.89}}, {"state": "the path's end", "is": "a minimum", "energy_eV": -8.27, "lengths_Å": {"Cl98–C97": 4.57, "Ti73–Cl98": 2.26}, "bonded_neighbours_Å": {"Ti73": "Cl98 2.26, 8 Si at 2.61 to 2.90", "C97": "Cl100 1.76, Si94 1.85, Si81 1.86, Ti77 2.35", "Cl98": "Ti73 2.26"}, "loewdin_charges_e": {"Ti73": 0.65, "C97": -0.66, "Cl98": -0.34, "mean of all atoms": 0.07}, "work_function_eV": 4.75, "dipole_e_Å": -0.77, "other_bonds_since_the_reactants": "Ti74–Cl99, Ti77–C97, Ti77–Cl101, Si81–C97, Si91–Cl101 and Si94–C97 formed, and C97–Cl99 and C97–Cl101 parted"}]}, "structures": {"about": "Positions in Å of the reacting groups and the atoms that hold them, with the vacuum along +z. The minima and saddles are r²SCAN+rVV10's. The slab is periodic in its plane, so two bonded atoms may be printed a cell apart.", "the path's start": "Ti73 0.45 2.34 12.41; Ti74 4.02 -0.78 12.40; Ti77 4.93 3.90 12.40; Si81 3.21 1.73 12.40; Si91 6.68 6.09 12.40; Si94 5.78 1.39 12.40; C97 -0.13 3.33 17.69; Cl98 -0.67 2.65 16.13; Cl99 0.67 2.06 18.65; Cl100 -1.54 3.93 18.58; Cl101 1.01 4.65 17.39", "the path's end": "Ti73 0.41 2.36 12.58; Ti74 4.03 -0.75 12.55; Ti77 4.94 3.84 12.45; Si81 3.00 1.75 12.38; Si91 6.63 6.15 12.44; Si94 6.04 1.24 12.48; C97 4.53 1.75 13.44; Cl98 0.22 2.35 14.83; Cl99 3.43 -1.17 14.73; Cl100 4.47 1.96 15.18; Cl101 6.31 4.83 14.43"}, "notes_on_the_results": {"doubts": ["This four-layer slab takes a slight (2×1) distortion, which is calculated and not a measured one. This clean face is metastable. ", "By the path's end, C97–Cl99 and C97–Cl101 parted too. The search didn't ask for that, and the energies include it."]}, "run_times": ["search for the step's paths with the learned potential PET-MAD and D3(BJ) (101 atoms): 2,121 s on 16 vCPUs (AMD EPYC).", "starts for a second search with the learned potential PET-MAD and D3(BJ) (101 atoms): 252 s on 8 vCPUs (Intel Xeon).", "searches for saddles and their ends with a learned potential, and not DFT (101 atoms): 33 s on one shared H100.", "r²SCAN+rVV10 relaxation, with the learned potential PET-MAD choosing the steps, 7 runs (96 to 101 atoms): 267 to 1,358 s each on 16 vCPUs (AMD EPYC, AMD EPYC 9755, Intel Xeon 6975P-C).", "r²SCAN+rVV10 single point, with a search for lower electronic states, 9 runs (96 to 101 atoms): 946 to 4,815 s each on 16 vCPUs (AMD EPYC, AMD EPYC 9755, Intel Xeon, Intel Xeon 6975P-C, Intel Xeon Platinum 8488C).", "r²SCAN+rVV10 relaxation of a molecule in the DFT code, with the learned potential PET-MAD choosing the steps (5 atoms): 13 s on 8 vCPUs (AMD EPYC).", "r²SCAN+rVV10 single point of a molecule in the DFT code, with a search for lower electronic states (5 atoms): 16 s on 8 vCPUs (AMD EPYC).", "r²SCAN+rVV10 search for saddles and their ends in the DFT code, with the learned potential PET-MAD choosing the steps (101 atoms): 1,537 s on 16 vCPUs (AMD EPYC).", "rev-vdW-DF2 single point, with a search for lower electronic states, 3 runs (96 to 101 atoms): 408 to 741 s each on 16 vCPUs (AMD EPYC, AMD EPYC 9755).", "RPBE single point, with a search for lower electronic states, 3 runs (96 to 101 atoms): 383 to 540 s each on 16 vCPUs (AMD EPYC, AMD EPYC 9755, Intel Xeon).", "rev-vdW-DF2 single point of a molecule in the DFT code, with a search for lower electronic states (5 atoms): 15 s on 8 vCPUs (AMD EPYC).", "RPBE single point of a molecule in the DFT code, with a search for lower electronic states (5 atoms): 16 s on 8 vCPUs (Intel Xeon).", "r²SCAN+rVV10 force constants by finite differences in the DFT code, 2 runs (96 to 101 atoms): 1,415 to 3,754 s each on 16 vCPUs (AMD EPYC 9755).", "r²SCAN+rVV10 force constants by finite differences in the DFT code (5 atoms): 65 s on 8 vCPUs (AMD EPYC)."]}